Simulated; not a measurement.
{"formula": "KPaGeO5", "space_group": "C2/c", "property": "refractive index and optical absorption", "method": {"name": "r²SCAN with spin–orbit coupling, by independent particles, with the shift that would give HSE06's gap without the coupling, and without excitons, local fields or phonons", "program": "dft", "known_error": "In our tests it missed 15 measured gaps of compounds of Tl, Pb or Bi by 0.4 eV on average, mostly too low, and eight refractive indices were 4% too high."}, "notes": ["Each transition is smeared by 0.1 eV, which limits how well an onset is placed.", "r²SCAN misplaces the f levels of Pa, so the transitions from or to them are unreliable.", "The remaining notes are on the crystal's structure and ground state.", "Few compounds of Pa have been made, so a missing competing phase is likelier than usual.", "Where empty 5f levels set the gap, that in r²SCAN can be far narrower than a hybrid functional's, and we haven't tested it against measurement.", "With spin–orbit coupling a gap in r²SCAN is usually too narrow, so it needn't be nearer the real one than the gap without."], "values": {"refractive_index_at_long_wavelengths": 1.77, "electronic_permittivity": 3.15, "refractive_index_at_589_nm": 1.8, "refractive_index_at_589_nm_by_polarisation": {"at 14° from a": 1.77, "along b": 1.8, "at 11° from c": 1.83}, "birefringence_at_long_wavelengths": 0.054, "birefringence_at_589_nm": 0.058, "abbe_number": 43, "onset_of_direct_absorption_at_1_per_μm_eV": 5.41, "onset_above_band_gap_eV": 0.42, "onset_of_direct_absorption_at_10_per_μm_eV": 6.09, "direct_absorption_at_589_nm_per_μm": 0, "efficiency_of_an_ideal_solar_cell_0.5_μm_thick_by_direct_absorption_percent": 0.0}, "structure": {"cell": {"a": 7.373, "b": 9.701, "c": 8.026, "beta": 114.9}, "sites": [["K", "4e", 0, 0.3343, 0.25], ["Pa", "4a", 0, 0, 0], ["Ge", "4e", 0, 0.6852, 0.25], ["O", "4e", 0, 0.0675, 0.25], ["O", "8f", 0.088, 0.2088, 0.621], ["O", "8f", 0.1903, 0.425, 0.8963]], "relaxed_in": "r²SCAN", "starting_structure": "a calculated one from the Alexandria database"}, "ground_state": {"method": "r²SCAN", "program": "dft", "energy_above_hull_meV_per_atom": 14, "magnetic_order": "none"}, "notes_on_the_results": {"notes": ["Every transition is moved up by 1.65 eV, which without the coupling would make the least direct gap 5.32 eV, as in HSE06. The coupling narrows r²SCAN's least direct gap by 0.32 eV, to 3.36 eV, which the shift makes 5.00 eV. It narrows r²SCAN's band gap by 0.32 eV, and the same change turns the 5.31 eV in HSE06 into 4.99 eV.", "Direct absorption that is under 1 per μm, but can still matter in a thick piece, begins at the least direct gap of 5.00 eV.", "Some polarisation reaches 1 per μm at 5.23 eV, and at 5.45 eV all of them do, a spread of 0.23 eV. The first polarisation lies along c and the last at 11° from a, 78° apart.", "Up to 12 eV, the mean ε₂, smoothed by 0.1 eV, has a peak of 3.6 at 9.2 eV.", "Without the coupling, by the same functional and shift, absorption would reach 1 per μm at 5.68 eV, which is 0.37 eV above its band gap of 5.31 eV; the spread between polarisations would be 0.09 eV; the index at 589 nm would be 1.80; the Abbe number would be 42.9; a film's efficiency would be 0.0%."]}, "run_times": {"this_property": ["r²SCAN single point (16 atoms, 36 k-points): 12 s on 4 vCPUs (Intel Xeon).", "HSE06 single point with band energies (16 atoms, 3×3×3 k-mesh, bands at 6 k-points): 60 s on 16 vCPUs (AMD EPYC).", "r²SCAN+SOC single point with band energies (16 atoms, 36 k-points, with a search for the band edges over many further k-points): 33 s on 16 vCPUs (Intel Xeon).", "r²SCAN+SOC single point with independent-particle optics (16 atoms, 48 k-points, 1,296-point k-mesh for the optics, 156 empty bands): 29 min on 32 vCPUs (Intel Xeon).", "r²SCAN single point with independent-particle optics (16 atoms, 48 k-points, 1,296-point k-mesh for the optics, 144 bands): 1.9 min on 16 vCPUs (Intel Xeon).", "r²SCAN single point with independent-particle optics (16 atoms, 63 k-points, 144 bands, k·p interpolation between the k-points): 1.8 min on 4 vCPUs (Intel Xeon).", "Together these used 17 vCPU-hours."]}}